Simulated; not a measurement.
{"formula": "Cs2UI6", "space_group": "Fm-3m", "property": "altermagnetism and spin splitting", "method": {"name": "r²SCAN+U (U = 1 eV on uranium)", "program": "dft", "known_error": "Its classing of a given order agreed with a second analysis for all 137 antiferromagnets in our tests, so it is as sure as the calculated order and structure."}, "notes": ["These values belong to the calculated collinear order, which may well not be the real one, and another order would have others.", "The values leave out spin–orbit coupling.", "The remaining notes are on the crystal's structure and ground state.", "The moments on uranium are the spins alone, without the orbital moment, which opposes the spin and is usually as large or larger. The real moments on uranium, and their order, may be quite different, or they may vanish.", "An order of f orbitals can distort a crystal far more here than it really does.", "In our tests on UO₂, CeO₂ and CeF₃, the gap in r²SCAN+U was about 1 to 3 eV too narrow (against the measured gaps in Chen and Kaltsoyannis, J. Phys. Chem. C 126, 11426, 2022; Lukens et al., Chemical Science, 2023; and Itoh et al., Journal of Luminescence, 2009).", "With spin–orbit coupling a gap in r²SCAN+U is usually too narrow, so it needn't be nearer the real one than the gap without.", "r²SCAN+U can choose the wrong magnetic order, or give one to a crystal that really has none."], "caution": "The crystal's structure or ground state is in some doubt; see the notes after the results.", "structure": {"cell": {"a": 12.071}, "sites": [["Cs", "8c", 0.25, 0.25, 0.25], ["U", "4a", 0, 0, 0], ["I", "24e", 0.2501, 0, 0]], "relaxed_in": "r²SCAN+U (U = 1 eV on uranium)", "starting_structure": "a calculated one, made by putting other elements into a structure from the Materials Project or the Crystallography Open Database and relaxing it with the learned potential PET-OMat"}, "values": {"is_altermagnet": false, "largest_spin_moment_within_a_sphere_μB": 2.05}, "ground_state": {"method": "r²SCAN+U", "program": "dft", "energy_above_hull_meV_per_atom": 0, "magnetic_order": "antiferromagnetic", "kind_of_order_is_decided_in_this_method": false}, "notes_on_the_results": {"notes": ["In the calculated order, spins are opposed in 2/3 of the U–U pairs at 8.54 Å and in none at 12.07 Å. The real crystal's pattern can be another.", "It isn't an altermagnet, since a translation takes one spin's atoms to the other's, which makes the two spins' bands the same at every k-point. None of the orders that were searched is one.", "The remaining notes are on the crystal's structure and ground state.", "The magnetic order is undecided, since the states that were compared may fill their orbitals differently.", "An earlier run with moments ended about 35 meV per atom below the ground state that is given, in a state of the electrons that the final runs didn't find again. So the crystal's energy is probably too high by about that, and the differences between its magnetic orders are in doubt.", "An order of the f orbitals strains the crystal by up to 1.3% and shifts atoms by up to 0.02 Å, which is averaged out in the structure that is given.", "The ground state's band edges weren't searched for again with spin–orbit coupling, so its gap with that may be too wide."]}}